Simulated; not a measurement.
{"formula": "BaCuO2", "space_group": "Cmcm", "property": "surface energy and band edges", "of": {"face": "(1 1 0)", "termination": "Ba, with O at 0.17 Å beneath it as cut"}, "method": {"name": "r²SCAN on a slab, with HSE06 for the band edges that are marked so", "program": "dft", "known_error": "Magnets with a gap are untested, and on ten faces of other crystals ionisation energies were on average 0.8 eV too low in r²SCAN and 0.4 eV off in HSE06, and up to 1.7 and 1.1 too low."}, "notes": ["The slab was started in the crystal's magnetic order, and no other was tried at the face.", "The moments are sizes, for each element's outermost atoms, however deep those lie. Each is within a sphere whose radius is about 0.4 of its atom's shortest bond, so a change in that bond at the face changes the value by that alone.", "The cut breaks 23.0 Ba–O (2.75 to 2.93 Å) bonds per nm², for the two new faces together.", "The slab's atoms weren't shaken in DFT, so any distortion that orders the orbitals at the face may have been missed. In our tests with a U on six faces whose ions have a choice of orbitals, shaking lowered two surface energies, by 12 and 23%.", "The slab is bare and stoichiometric. A learned potential (PET-OMat) chose its cut and starting positions, from which r²SCAN relaxed it, with its middle held. A reconstruction may have been missed.", "The remaining notes are on the crystal's structure and ground state.", "r²SCAN can choose the wrong magnetic order, or give one to a crystal that really has none."], "caution": "The crystal's structure or ground state is in some doubt; see the notes after the results.", "values": {"surface_energy_J_per_m2": 0.71, "ionisation_energy_eV": 2.67, "electron_affinity_eV": 1.49, "ionisation_energy_hse06_eV": 3.77, "electron_affinity_hse06_eV": 0.67, "gap_at_face_eV": 1.18, "tensile_surface_stress_averaged_over_directions_N_per_m": 1.2, "outer_atoms_move_out_from_slab_middle_A": {"Ba": -0.19}, "moment_within_spheres_of_topmost_atoms_μB": {"Cu": 0.56}, "their_moment_within_spheres_in_the_crystal_μB": {"Cu": 0.57}}, "structure": {"cell": {"a": 5.884, "b": 9.268, "c": 4.752}, "sites": [["Ba", "4c", 0, 0.3487, 0.25], ["Cu", "4a", 0, 0, 0], ["O", "8g", 0.2247, 0.0891, 0.25]], "relaxed_in": "r²SCAN", "starting_structure": "a calculated one from the Alexandria database", "slab": {"atoms": 48, "thickness_A": 29.8, "surface_cell": {"a": 4.75, "b": 5.49, "gamma": 90.0}}}, "ground_state": {"method": "r²SCAN", "program": "dft", "energy_above_hull_meV_per_atom": 21, "magnetic_order": "antiferromagnetic"}, "notes_on_the_results": {"notes": ["The remaining notes are on the crystal's structure and ground state.", "The crystal lies 21 meV per atom above another structure of this formula, one from the Materials Project in space group Cmcm too but with its atoms arranged differently.", "Without a U, the gap in r²SCAN of a compound with moments on an open d shell can be several times too narrow."]}, "run_times": {"this_property": ["The learned potential PET-OMat, first guess at the structure, which DFT may not use (16 atoms): 12 s on 4 vCPUs (AMD EPYC).", "The learned potential PET-OMat, screening and relaxations of candidate slabs, 3 runs (at most 96 atoms): from 51 s (1 face) to 9.7 min (12 faces) on 16 vCPUs, summing to 11 min.", "r²SCAN relaxation in a fixed cell, 8 runs (spin-polarised, cell with vacuum): from 30 s (48 atoms, 8 k-points, 4 steps) to 8.6 min (160 atoms, 6 k-points, 6 steps) on 16 vCPUs (AMD EPYC), summing to 22 min.", "r²SCAN single point, 17 runs (spin-polarised): from 14 s (16 atoms, 120 k-points) to 9.3 min (80 atoms, 40 k-points, cell with vacuum) on 16 vCPUs (AMD EPYC), summing to 30 min.", "r²SCAN single point, 3 runs (16 atoms, spin-polarised): from 21 s (42 k-points) to 24 s (60 k-points) on 4 vCPUs (AMD EPYC), summing to 67 s.", "r²SCAN single point with band energies, 4 runs (spin-polarised, cell with vacuum): from 1.9 min (48 atoms, 20 k-points, bands at 28 k-points) to 12 min (160 atoms, 6 k-points, bands at 14 k-points) on 16 vCPUs (AMD EPYC), summing to 21 min.", "r²SCAN single point with band energies (16 atoms, 32 k-points, bands at 1 k-point, spin-polarised): 17 s on 4 vCPUs (AMD EPYC).", "HSE06 single point with band energies (16 atoms, 32 k-points, bands at 3 k-points, spin-polarised): 32 s on 16 vCPUs (AMD EPYC).", "HSE06 single point, 4 runs (spin-polarised, cell with vacuum): from 1.8 min (32 atoms, 9 k-points) to 21 min (96 atoms, 4 k-points) on 16 vCPUs (AMD EPYC), summing to 32 min.", "Together these used 31 vCPU-hours.", "These runs were for 4 cuts of its faces together."]}}